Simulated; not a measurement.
{"formula": "Sc4PdPt2Zn", "space_group": "R-3m", "property": "electron–phonon coupling and superconductivity", "method": {"name": "Harmonic phonons and their coupling to the electrons by linear response in r²SCAN, without spin–orbit coupling, and then the isotropic Eliashberg equations, with an assumed μ* of 0.13, the conventional value (arXiv:cond-mat/9604124), which we take at the phonons' root mean square energy", "program": "dft", "known_error": "In our tests on 39 superconductors it gave 0.3 to 5.5 times the measured transition temperature, and typically 1.3 times, on 20 its λ was typically 1.5 times the value inferred from experiment, and a few metals that hardly superconduct, or don't, got transitions of up to 12 K."}, "notes": ["The mesh of phonons stands for a supercell 13 Å wide. The electrons' smearing of 0.4 eV, with which the phonons were calculated, can hide a weak charge-density wave. For the sums over the Fermi surface, the phonons and their coupling were interpolated onto a much denser mesh.", "Spin–orbit coupling is left out, which may matter with Pt.", "Our own script gets the gap at 0 K, which is Δ and not 2Δ, from the isotropic transition by Mitrović's fit, the coherence length from that gap, and the penetration depth from λ and the plasma energy, as means over directions for a crystal without defects."], "caution": "Some of these results are doubtful; see the notes after them.", "structure": {"cell": {"a": 4.657, "c": 22.803}, "sites": [["Sc", "6c", 0, 0, 0.124], ["Sc", "6c", 0, 0, 0.374], ["Pd", "3a", 0, 0, 0], ["Pt", "6c", 0, 0, 0.2486], ["Zn", "3b", 0, 0, 0.5]], "relaxed_in": "r²SCAN", "starting_structure": "a calculated one from the Alexandria database"}, "values": {"electron_phonon_coupling_lambda": 0.55, "lambda_by_the_element_that_moves": {"Sc": 0.12, "Pd": 0.1, "Pt": 0.28, "Zn": 0.05}, "three_lowest_branches_share_of_lambda_percent": 44, "most_strongly_coupled_share_of_the_zone_that_gives_half_of_lambda_percent": 47, "superconducting_temperature_K": 0.92, "superconducting_temperature_at_other_mu_star_K": {"0.10": 1.4, "0.16": 0.55}, "superconducting_temperature_anisotropic_K": 1.1, "superconducting_temperature_by_mcmillans_formula_K": 1.1, "superconducting_temperature_by_allen_and_dynes_formula_K": 1.1, "superconducting_gap_meV": 0.14, "gap_spread_percent": 77, "london_penetration_depth_nm": 51, "coherence_length_nm": 500, "sommerfeld_coefficient_with_phonon_enhancement_mJ_per_K2_per_mol_of_formula_units": 17, "states_of_both_spins_at_fermi_level_per_eV_per_atom": 0.59, "plasma_energy_eV": 4.8, "root_mean_square_fermi_speed_1e6_m_per_s": 0.52, "coupling_weighted_logarithmic_mean_phonon_energy_meV": 8.3, "coupling_weighted_root_mean_square_phonon_energy_meV": 13, "lambda_times_mean_square_phonon_energy_meV2": 94, "phonon_energy_below_which_half_of_lambda_lies_meV": 6.6, "highest_phonon_energy_meV": 35}, "ground_state": {"method": "r²SCAN", "program": "dft", "energy_above_hull_meV_per_atom": 3, "magnetic_order": "none"}, "notes_on_the_results": {"notes": ["The anisotropic transition temperature is from equations that let the gap vary over the Fermi surface, and follow the density of states away from the Fermi level. At a quarter of that temperature, the middle 90% of the states at the Fermi level have gaps of 0.12 to 0.24 meV, a spread of 77% of their mean.", "With an eighth of the points on the mesh for the Fermi surface, λ comes out within 1%, and the transition within 0.1 K. The full mesh's density of states is within 3% of the converged one. The phonons' own mesh wasn't refined. At q = (0, 0, 1.5) and q = (0.5, 0, 0.5) in the reciprocal axes of the cell that is given, where a distortion would double the primitive cell, the phonons are merely interpolated, so an instability there could be missed."]}, "run_times": {"this_property": ["r²SCAN single point, 2 runs (8 atoms): 8 s (64 k-points) and 26 s (784 k-points) on 4 vCPUs (Intel Xeon).", "r²SCAN relaxation (8 atoms, 256 k-points, 2 steps): 18 s on 4 vCPUs (Intel Xeon).", "r²SCAN DFPT electron–phonon coupling with its ground state, Boltzmann resistivity and Eliashberg equations (8 atoms, 432 k-points, 16-point q-mesh, 8,192-point fine k- and q-mesh): 12 min on 60 vCPUs (Intel Xeon).", "Together these used 12 vCPU-hours."]}}